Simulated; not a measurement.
{"formula": "C2H10N2O12S4Zn3", "space_group": "C2/c", "property": "spin–orbit splittings at the band edges", "method": {"name": "r²SCAN with spin–orbit coupling", "program": "dft", "known_error": "In our tests on 11 semiconductors with no atom heavier than tellurium, r²SCAN's split-off energies were typically 5% under the measured ones (in Carrier and Wei, arXiv:cond-mat/0403409), while its gaps are usually too narrow, and its spin splittings have had only one test against measurement (Sakano et al., arXiv:1205.3005)."}, "notes": ["The bands, and so the gap, were made self-consistent with spin–orbit coupling, with no atom moved.", "The crystal has an inversion, which with time reversal keeps every level twofold, so no band's spins are split.", "Coordinates of k are in the reciprocal axes of the conventional cell.", "The remaining notes are on the crystal's structure and ground state.", "The gap in r²SCAN+rVV10 is typically 20 to 30% too narrow, by our tests."], "structure": {"cell": {"a": 13.477, "b": 8.309, "c": 12.817, "beta": 105.93}, "sites": [["N", "8f", 0.1903, 0.0529, 0.0237], ["H", "8f", 0.1309, 0.0976, 0.0514], ["H", "8f", 0.1626, 0.0418, 0.4722], ["H", "8f", 0.1711, 0.21, 0.8922], ["H", "8f", 0.2039, 0.3772, 0.0598], ["H", "8f", 0.247, 0.0067, 0.0885], ["Zn", "4e", 0, 0.9935, 0.25], ["Zn", "8f", 0.0396, 0.377, 0.405], ["C", "8f", 0.2323, 0.1773, 0.9642], ["S", "8f", 0.0683, 0.289, 0.6321], ["S", "8f", 0.165, 0.2454, 0.2618], ["O", "8f", 0.0238, 0.117, 0.6253], ["O", "8f", 0.0285, 0.391, 0.9201], ["O", "8f", 0.0837, 0.2464, 0.15], ["O", "8f", 0.1258, 0.2906, 0.5436], ["O", "8f", 0.1283, 0.1068, 0.3222], ["O", "8f", 0.142, 0.3972, 0.3192]], "relaxed_in": "r²SCAN+rVV10", "starting_structure": "a measured one from the Crystallography Open Database"}, "values": {"r²SCAN_gap_without_the_coupling_eV": 5.19, "r²SCAN_gap_with_the_coupling_eV": 5.19, "valence_top_at": "near k = (0.33, 0, −0.5)", "conduction_bottom_at": "near k = (0.5, 0, −0.5)", "valence_spin_splitting_meV": 0, "valence_spin_splitting_coefficient_α_eV_Å": 0, "conduction_spin_splitting_meV": 0, "conduction_spin_splitting_coefficient_α_eV_Å": 0}, "ground_state": {"method": "r²SCAN+rVV10", "program": "dft", "energy_above_hull_meV_per_atom": 151, "magnetic_order": "none"}, "notes_on_the_results": {"notes": ["Without the coupling, neither edge is a threefold level that lies clear of the other bands, so no split-off energy is given."]}, "run_times": {"this_property": ["r²SCAN single point, 2 runs (66 atoms): 10 s (18 k-points) and 14 s (64 k-points) on 16 vCPUs (AMD EPYC).", "r²SCAN single point with band energies, 3 runs (66 atoms, 18 k-points): from 16 s (bands at 20 k-points) to 25 s (bands at 35 k-points) on 16 vCPUs (AMD EPYC), summing to 64 s.", "r²SCAN+SOC single point with band energies (66 atoms, 18 k-points, with a search for the band edges over many further k-points): 44 s on 16 vCPUs (AMD EPYC).", "Together these used 35 vCPU-minutes."]}}